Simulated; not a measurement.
{"formula": "Cs2PdF4", "space_group": "P4/mmm", "property": "orbital make-up of the electronic states", "method": {"name": "r²SCAN, with Löwdin's projections of the states", "program": "our DFT code", "known_error": "In our tests on 61 crystals, our DFT code and VASP agreed within 0.05 eV on a centre and 1 point on a share nine times in ten, but another choice of orbitals often changes a share by 10 to 60% of itself, and typically moves a centre by 0.1 eV, or by 0.3 for an early metal's d and 0.7 for a metal's p."}, "notes": ["Our DFT code projects the states on free atoms' orbitals, made orthogonal by Löwdin's method, and our own script averages over energy, so counts and shares are approximate.", "A shell's centre is the mean energy of the middle 80% of its filled states, over all its element's atoms, and its marks are the means around their 10% and 90% points. Its count includes its share of the bonds, so a formally empty shell has one too.", "What a shell has below the lowest energy that is counted, as in the 2s bands of N, O and F, is left out, so its count can be short.", "Energies are from the valence-band top, and states are counted down to −12 eV, or −17 for Cs 5p. A shell may have gaps between its marks, so its centre is a mean and needn't be a level. Weight in a distant band can pull a mark far out, and the centre too.", "The shares of the highest filled and the lowest empty state are means over any states that are degenerate with them. Those within 0.3 eV can differ, since a flatter band nearby can outweigh that state.", "The rest of the states lies in shells that aren't named, such as most elements' outer s, or in no orbital, as between the atoms. Most metals' empty p shells aren't projected on, so their neighbours' counts and shares take in part of that weight.", "The empty d shell of Cs isn't projected on, so the other atoms' shares take in part of that weight.", "These states are calculated without spin–orbit coupling, which would split Cs 5p.", "The remaining notes are on the crystal's structure and ground state.", "In our tests on compounds of Rh, Ir, Pd, Pt or Au with oxygen or a halogen, the gap in r²SCAN was typically 30 to 50% narrower than HSE06's, which may itself be too wide."], "values": {"filled_shells": {"Cs 5p": {"electrons_per_atom": 6.0, "centre_eV": -6.78, "lower_mark_eV": -7.1, "upper_mark_eV": -5.5}, "Pd 4d": {"electrons_per_atom": 8.4, "centre_eV": -1.36, "lower_mark_eV": -5.0, "upper_mark_eV": -0.3}, "F 2p": {"electrons_per_atom": 5.7, "centre_eV": -3.54, "lower_mark_eV": -5.3, "upper_mark_eV": -1.9}}, "shares_within_0.3_eV_of_the_valence_band_top_percent": {"Pd 4d": 77, "F 2p": 18, "the rest": 5}, "shares_within_0.3_eV_of_the_conduction_band_bottom_percent": {"Pd 4d": 61, "F 2p": 35, "the rest": 5}, "shares_of_the_highest_filled_state_percent": {"Pd 4d": 81, "F 2p": 9, "the rest": 10}, "shares_of_the_lowest_empty_state_percent": {"Pd 4d": 61, "F 2p": 33, "the rest": 6}}, "structure": {"cell": {"a": 6.572, "c": 3.982}, "sites": [["Cs", "2e", 0, 0.5, 0.5], ["Pd", "1a", 0, 0, 0], ["F", "4j", 0.2122, 0.2122, 0]], "relaxed_in": "r²SCAN", "starting_structure": "a calculated one from the Open Quantum Materials Database"}, "ground_state": {"method": "r²SCAN", "program": "our DFT code", "energy_above_hull_meV_per_atom": 0, "magnetic_order": "none"}, "notes_on_the_results": {"notes": ["The highest energy at which Cs 5p holds most of the states is −6.12 eV, and the next band begins 0.55 eV above that."]}, "run_times": {"this_property": ["Our DFT code, r²SCAN single point with density of states (7 atoms, 112 k-points, 1,134-point k-mesh for the density of states): 8 s on 16 vCPUs (Intel Xeon)."]}}